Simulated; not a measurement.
{"formula": "NaInGe2Cl8", "space_group": "P-1", "property": "Bader charges", "method": {"name": "r²SCAN+rVV10, with Bader's analysis of the density", "program": "our DFT code", "known_error": "In our tests on over 100 crystals, our DFT code's and VASP's mean charges of an element differed by 0.01 e in the median, and by about 0.3 e at most, in perchlorates, where our DFT code's match a calculation with all the electrons."}, "notes": ["A Bader charge is not an oxidation state: in a salt it's usually smaller, and in an alloy it also counts how the atoms share the space.", "Our own script averages the atoms' charges, and gives any maximum of the density on a bond between two like atoms of a non-metal or metalloid to those atoms.", "The remaining notes are on the crystal's structure and ground state.", "The gap of a halide in r²SCAN+rVV10 is typically 25 to 35% too narrow, by our tests."], "values": {"mean_charges_e": {"Na": 0.89, "In": 1.74, "Ge": 1.19, "Cl": -0.63}, "mean_basin_volumes_Å3": {"Na": 9.5, "In": 13.8, "Ge": 19.4, "Cl": 31.5}}, "structure": {"cell": {"a": 5.904, "b": 6.812, "c": 7.87, "alpha": 92.45, "beta": 93.87, "gamma": 92.82}, "sites": [["Na", "1a", 0, 0, 0], ["In", "1b", 0, 0, 0.5], ["Ge", "2i", 0.4806, 0.5741, 0.2529], ["Cl", "2i", 0.2142, 0.1733, 0.2908], ["Cl", "2i", 0.2156, 0.6866, 0.4567], ["Cl", "2i", 0.259, 0.6528, 0.018], ["Cl", "2i", 0.2936, 0.1079, 0.7522]], "relaxed_in": "r²SCAN+rVV10", "starting_structure": "a calculated one from the Alexandria database"}, "ground_state": {"method": "r²SCAN+rVV10", "program": "our DFT code", "energy_above_hull_meV_per_atom": 40, "magnetic_order": "none"}, "run_times": {"this_property": ["Our DFT code, r²SCAN+rVV10 single point with Bader charges (12 atoms, 126 k-points): 11 s on 16 vCPUs (Intel Xeon)."]}}